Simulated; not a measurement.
{"title": "Selective deposition: binding and first reactions of Co(iPr-amd)₂ [bis(N,N'-diisopropylacetamidinato)cobalt] on bare Ru(0001)", "notation": "A star marks what is bound to the surface. iPr-amd is N,N'-diisopropylacetamidinato.", "series": [{"series": "Selective deposition: Co(iPr-amd)₂ [bis(N,N'-diisopropylacetamidinato)cobalt] on each surface", "what_changes": "the surface"}, {"series": "Selective deposition: each precursor on bare Ru(0001)", "what_changes": "the precursor"}], "method": {"slab": "The slab was cut from the bulk crystal, with 4 atomic layers. The lowest 2 are held at the bulk's places. Its pattern was then repeated in a wider cell. For this record DFT relaxed all but the 50 held atoms of the slab's 100 (Ru₁₀₀), in a periodic cell of 13.49 by 13.49 Å at 120° (1.57 nm²) that is 30 Å high.", "dft": "Plane-wave PAW DFT in our DFT code, with a cutoff of 510 eV (around which the plane waves fade out), a 3×3 mesh of k-points shifted from Γ by 0.5 and 0.5 of a step, Gaussian smearing of 0.2 eV and a dipole correction. Each gas is one molecule in a box, at the same cutoff. Structures were converged on r²SCAN+rVV10's own forces, to 0.03 eV/Å unless a doubt says otherwise, by our optimiser, in which a learned potential only chooses the next point. Each energy is then a single point with a search for lower electronic states, magnetic ones included. The values in optB88-vdW, rev-vdW-DF2 and RPBE are such single points on r²SCAN+rVV10's structures, and not those methods' own minima or saddles. RPBE has no dispersion term, so can put a state that dispersion binds, as it does a large adsorbed molecule, far too high.", "search_for_poses": "Poses of the whole molecule were proposed by the learned potential PET-MAD-S 1.6.0 and another learned potential, from 240 starts and by brief heating. DFT relaxed 7 of the lowest. The bound state is the lowest that stayed whole, of those and of the reactions' own starts, and a lower one may exist.", "search_for_reactions": "The sorts of reaction were chosen by rule, from the molecule's groups and the face's sites. Each was searched with the potential PET-MAD (PET-MAD-S 1.6, learned from r²SCAN without spin), with D3(BJ) added, from many docked starts at a few sites of each kind and from the lowest poses, by climbing from half-made bonds and by driving them. DFT followed the likeliest paths of the likeliest sorts, going by their tops and by how firmly their products are held. A product is its own path's, and a lower one may lie at another site. A saddle has a negative curvature in DFT, and was followed down on both sides. No barrier was searched for between the gas, the bound state and a path's own start. A lower path, or another reaction altogether, may exist.", "warnings": "The optimiser's points go through the program's interface for dynamics, which can warn of a trajectory's energy whenever the search jumps to an unrelated structure. A real change of electronic state at a given structure shows against its single point, and is then listed as a doubt.", "states": "All of these are r²SCAN+rVV10's, unless a key names another method. An atom's number is its place in the cell, and a bonded neighbour is any atom within about 1.3 times the sum of the covalent radii, which at a saddle can be a mere contact. Energies count from the surface before the step, with any arriving gas far away. An imaginary wavenumber is from DFT's curvature along a direction that the optimiser's model gave, so its size is a lower limit. Atoms' moments are Hirshfeld's. Where a molecule has no bound empty level, its LUMO is a state of its box. A d band's centre is taken from 10 eV below the Fermi level to 5 eV above. The dipole is the whole cell's, and is positive where its positive end is on top. Lists of vibrations hold the other atoms still, and so can give a smaller imaginary one. Positions are those of the molecule and the atoms that hold it, with the vacuum along +z."}, "known_errors": ["This method's transition states missed our check against measurements: r²SCAN+rVV10 put 18 of 19, mostly of small molecules on silicon and metals, lower against the gas than experiments do, and was off by 0.38 eV on average (76% of their mean size, or 3.7 decades in a rate at 250 °C), and rev-vdW-DF2 by 0.30 eV (59%). A second check judged r²SCAN+rVV10's mean errors by pass marks that we fixed beforehand. Its measurements are mostly of small molecules, and its desorptions mostly of weakly bound ones, near 200 K. The 55 free-energy barriers to desorption from metals were 22% off, mostly too high, which passes, but is no better than guessing one value for all (rev-vdW-DF2 was 30% off, mostly too low, and misses). Without Au and Ag r²SCAN+rVV10's error is 32%, which would miss. The 31 on bare oxides and graphite were 18% off, which passes (rev-vdW-DF2 was 29% off, and misses). The 20 prefactors of desorption were 1.5 decades off, mostly too high, which only just passes, but is no better than guessing one value for all. The 16 free-energy barriers to a first reaction on metals were 26% off, mostly too low, which misses (rev-vdW-DF2 was 26% off, mostly too low, and misses). The 14 free-energy barriers to a layer's decomposition on metals were 51% off, mostly too high, which misses, and is no better than guessing one value for all (rev-vdW-DF2 was 50% off, and misses). The worst was four times too high, in a perfect layer that left its fragments no free site, and 3 more layers gave no value. The 10 chances that a precursor reacts at a collision were 4.2 decades off, too high in 8, which misses, and is no better than guessing one value for all (rev-vdW-DF2 was 4.0 decades off, too high in 8, and misses). About half of those references are our estimates from the dose that saturates a face, whereas the calculation is for its best site. The 12 chances that H₂ or CH₄ reacts at a collision with a metal were 1.6 decades off, too high in 12, which passes (rev-vdW-DF2 was 1.0 decades off, too high in 10, and passes). The 43 full layers' densities were 27% off, which misses. On metals the outcome was right for 42 of 43 molecules that react on heating, and 18 of 27 that leave whole, which misses. Another 5 of its slowest cases hadn't ended. No rate was checked for a precursor of Mo, Ru or Hf, on a native oxide, or for any precursor on a layer.", "In r²SCAN+rVV10, 39 bound states moved by 0.02 eV on average (1% of the binding), and by 0.2 eV at most. The tops of 34 fastest reactions moved by 0.11 eV (11% of the barrier): four were lower by 0.1 to 0.5 eV, and three were higher, the worst by 0.8 and 1.2 eV. Once a slower reaction's top fell by 0.5 eV, which made it the fastest. Both searches share their potentials and their rules for sites, so they can miss the same path.", "Four cases with cobalt's spin, three of them on its oxide, were repeated in VASP as r²SCAN+rVV10 single points. Of their 14 energies, 12 agree within 0.03 eV (by 1% of their mean size, on average). The other two are 0.4 and 1.1 eV higher in VASP (32% and 24%), which kept another spin in the first, and probably another electronic state in the second. Two repeats on the metal didn't finish.", "Outside the rates, energies are electronic ones, extrapolated to no smearing, with no zero-point, thermal or entropy terms and no spin–orbit coupling. They hold for this slab and coverage, and the slab's size wasn't varied for this case.", "The face is one ideal slab, without steps, defects or impurities other than any that its description names, and it carries one such molecule in each cell.", "These are calculated steps on ideal slabs, and no forecast of whether or where a film grows, even where the methods agree. A rule that we built on such steps called 22 of 50 published cases of selective deposition rightly (44%), where always saying “no selectivity” gets 25."], "doubts": ["Some of these results are doubtful; see the notes after them."], "binding": {"value": {"quantity": "adsorption energy, which is negative where it binds. With its sign turned it's the barrier to desorption, if none lies in the way of adsorption", "eV": {"r²SCAN+rVV10": -4.34, "optB88-vdW": -3.79, "rev-vdW-DF2": -3.97, "RPBE": 1.52}, "agreement": "The slab's 3 methods with dispersion agree on the sign, and span 0.55 eV, or 13% of r²SCAN+rVV10's value. RPBE, without dispersion, has the opposite sign to r²SCAN+rVV10."}, "relaxed_poses_above_the_lowest_in_r²SCAN+rVV10_eV": "0.00, 0.10, 0.98, 0.99, 1.11, 1.28, 1.48. These are the relaxations' own energies, before any search for a lower magnetic state.", "held_by": "3 bonds between its Co and the face's Ru, 5 bonds between its N and the face's Ru and 2 bonds between its C and the face's Ru", "shortest_distances_Å": {"its Co to the face's Ru": 2.5, "its N to the face's Ru": 2.1, "its C to the face's Ru": 2.16}, "its_most_stretched_bond": "Co–N, by 66%", "states": {"the surface alone": {"bonded_neighbours_Å": {"Ru79": "9 Ru at 2.57 to 2.70", "Ru82": "9 Ru at 2.57 to 2.70"}, "bader_charges_e": {"Ru79": -0.06, "Ru82": -0.06}, "work_function_eV": 5.14, "d_band_centres_from_the_fermi_level_eV": {"Ru79": -1.65, "Ru82": -1.65}, "dipole_e_Å": 0.04}, "the free molecule": {"bonded_neighbours_Å": {"Co101": "N135 2.00, N108 2.00, N105 2.00, N132 2.00", "N105": "C106 1.33, C103 1.45, Co101 2.00"}, "bader_charges_e": {"Co101": 1.18, "N105": -1.3}, "moments_muB": {"molecule": 3.0, "Co101": 2.57}, "homo_lumo_gap_eV": {"r²SCAN+rVV10": 2.3}}, "the bound molecule": {"bonded_neighbours_Å": {"Ru79": "Co101 2.50, 9 Ru at 2.53 to 2.82", "Ru82": "N105 2.10, 9 Ru at 2.56 to 2.77", "Co101": "N132 1.97, N108 1.99, Ru79 2.50, Ru78 2.53, Ru99 2.74", "N105": "C106 1.43, C103 1.49, Ru82 2.10, Ru78 2.23"}, "bader_charges_e": {"Ru79": -0.06, "Ru82": 0.16, "Co101": 0.72, "N105": -1.08, "sum over the atoms from the gas": -0.77}, "moments_muB": {"cell": 2.6, "Ru79": 0.04, "Ru82": 0.01, "Co101": 1.97, "N105": 0.02}, "work_function_eV": 3.17, "dipole_e_Å": 1.72}}, "vibrations": {"method": "r²SCAN+rVV10, harmonic, with imaginary wavenumbers written as negative", "moving_atoms": "C16H34CoN4", "zero_point_energy_less_the_reactants_eV": -0.11, "wavenumbers_per_cm": [3152, 3125, 3121, 3120, 3111, 3102, 3096, 3095, 3092, 3089, 3088, 3083, 3075, 3074, 3062, 3055, 3054, 3037, 3031, 3028, 3026, 3018, 3012, 3008, 2999, 2978, 2966, 2956, 2862, 2858, 2739, 2717, 2704, 2157, 1588, 1502, 1501, 1492, 1490, 1488, 1485, 1481, 1476, 1476, 1472, 1469, 1461, 1453, 1447, 1442, 1431, 1425, 1419, 1409, 1392, 1389, 1383, 1382, 1380, 1369, 1364, 1363, 1360, 1345, 1341, 1337, 1329, 1329, 1311, 1305, 1294, 1279, 1275, 1265, 1218, 1208, 1176, 1168, 1162, 1160, 1138, 1127, 1123, 1118, 1112, 1102, 1101, 1092, 1029, 1007, 996, 982, 970, 960, 956, 950, 947, 935, 923, 912, 904, 902, 889, 869, 857, 848, 821, 811, 797, 773, 659, 617, 610, 586, 551, 524, 507, 503, 489, 472, 450, 439, 435, 431, 413, 402, 391, 369, 366, 355, 334, 325, 318, 314, 293, 277, 271, 269, 253, 248, 243, 234, 227, 213, 211, 209, 198, 194, 176, 172, 163, 160, 154, 140, 138, 126, 125, 112, 106, 97, 87, 83, 72, 66, 54]}, "positions_Å": "Ru78 -6.66 0.86 12.34; Ru79 -9.48 0.75 12.28; Ru82 -5.39 3.09 12.29; Ru83 -8.15 3.09 12.55; Ru94 -6.76 -3.95 12.33; Ru98 -5.38 -1.56 12.39; Ru99 -8.13 -1.57 12.41; Co101 -8.12 0.38 14.34; C102 -5.71 1.05 16.29; C103 -5.04 1.68 15.08; C104 -4.02 2.72 15.54; N105 -6.03 2.14 14.06; C106 -7.11 2.99 14.44; C107 -6.79 4.24 15.23; N108 -8.34 2.33 14.61; C109 -9.33 2.93 15.54; C110 -9.08 2.38 16.95; C111 -10.75 2.65 15.13; H112 -6.28 1.80 16.85; H113 -4.96 0.64 16.97; H114 -6.37 0.23 16.00; H115 -4.48 0.88 14.56; H116 -3.16 2.21 15.98; H117 -3.65 3.32 14.69; H118 -4.43 3.41 16.29; H119 -6.68 4.03 16.30; H120 -5.85 4.66 14.86; H121 -7.55 5.01 15.10; H122 -9.19 4.01 15.55; H123 -9.81 2.81 17.65; H124 -9.20 1.30 16.97; H125 -8.09 2.63 17.32; H126 -10.91 1.61 14.83; H127 -11.45 2.89 15.93; H128 -11.07 3.34 14.31; C129 -10.27 -1.46 15.37; C130 -8.94 -2.16 15.48; C131 -8.46 -2.05 16.93; N132 -7.90 -1.56 14.59; C133 -6.69 -2.29 14.55; C134 -6.75 -3.77 14.79; N135 -5.50 -1.65 14.52; C136 -4.37 -2.31 15.20; C137 -3.13 -1.43 15.18; C138 -4.66 -2.64 16.67; H139 -10.82 -1.72 14.44; H140 -10.93 -1.78 16.18; H141 -10.18 -0.37 15.42; H142 -9.10 -3.21 15.21; H143 -7.46 -2.46 17.08; H144 -8.43 -1.00 17.23; H145 -9.15 -2.58 17.60; H146 -5.78 -4.24 14.82; H147 -7.30 -4.06 15.70; H148 -7.44 -4.35 14.05; H149 -4.09 -3.26 14.67; H150 -2.23 -2.01 15.39; H151 -3.21 -0.62 15.90; H152 -3.00 -0.90 14.21; H153 -4.99 -1.73 17.19; H154 -5.40 -3.41 16.81; H155 -3.74 -2.98 17.15"}, "reactions": [{"sort": "scission of one of its C–H bonds", "equation": "Co(iPr-amd)₂ → C₁₆H₃₃CoN₄* + H*, by C–H scission", "reacting_bonds": {"where_the_path's_search_began": "at a C bonded to one C and three H, over one Ru atom", "bonds_to_break": ["C137–H152"], "pairs_that_the_search_drew_together": ["H152–Ru97", "C137–Ru97"]}, "outcome": "One saddle was found on the path. The product has a lower form, which a learned potential found and DFT relaxed, and the way to it wasn't calculated. The reaction energy is that form's.", "values": [{"quantity": "barrier, from the bound molecule to the highest saddle", "eV": {"r²SCAN+rVV10": 0.46, "optB88-vdW": 0.54, "rev-vdW-DF2": 0.45, "RPBE": 0.56}, "agreement": "The slab's 3 methods with dispersion span 0.09 eV, or 20% of r²SCAN+rVV10's value."}, {"quantity": "energy of the highest saddle, from the reactants apart", "eV": {"r²SCAN+rVV10": -3.88, "optB88-vdW": -3.25, "rev-vdW-DF2": -3.52, "RPBE": 2.08}, "agreement": "The slab's 3 methods with dispersion agree on the sign, and span 0.63 eV, or 16% of r²SCAN+rVV10's value. RPBE, without dispersion, has the opposite sign to r²SCAN+rVV10."}, {"quantity": "reaction energy with all the products on the surface, from the reactants apart", "eV": {"r²SCAN+rVV10": -4.62, "optB88-vdW": -4.05, "rev-vdW-DF2": -4.27, "RPBE": 1.18}, "agreement": "The slab's 3 methods with dispersion agree on the sign, and span 0.57 eV, or 12% of r²SCAN+rVV10's value. RPBE, without dispersion, has the opposite sign to r²SCAN+rVV10."}], "states": [{"state": "the path's start", "is": "a minimum", "energy_eV": -4.34, "lengths_Å": {"C137–H152": 1.11, "H152–Ru97": 2.05, "C137–Ru97": 2.92}, "bonded_neighbours_Å": {"Ru97": "9 Ru at 2.56 to 2.73", "C137": "H150 1.09, H151 1.09, H152 1.11, C136 1.52", "H152": "C137 1.11"}, "bader_charges_e": {"Ru97": -0.02, "C137": 0.01, "H152": -0.03, "sum over the atoms from the gas": -0.77}, "moments_muB": {"cell": 2.6, "Ru97": 0.01, "C137": 0.0, "H152": 0.0}, "work_function_eV": 3.17, "dipole_e_Å": 1.72, "other_bonds_since_the_reactants": "Ru78–Co101, Ru78–N105, Ru79–Co101, Ru82–N105, Ru83–C106, Ru83–N108, Ru94–C134, Ru94–H148 and 3 more formed, and Co101–N105 and Co101–N135 parted"}, {"state": "the saddle", "is": "a saddle", "energy_eV": -3.88, "lengths_Å": {"C137–H152": 1.51, "H152–Ru97": 1.69, "C137–Ru97": 2.28}, "imaginary_wavenumber_per_cm": 1008, "bonded_neighbours_Å": {"Ru97": "H152 1.69, C137 2.28, 9 Ru at 2.62 to 2.73", "C137": "H150 1.09, H151 1.10, C136 1.52, Ru97 2.28", "H152": "Ru97 1.69"}, "bader_charges_e": {"Ru97": 0.08, "C137": -0.16, "H152": -0.04, "sum over the atoms from the gas": -0.92}, "moments_muB": {"cell": 2.65, "Ru97": 0.01, "C137": 0.0, "H152": 0.0}, "work_function_eV": 3.17, "dipole_e_Å": 1.72, "other_bonds_since_the_reactants": "Ru78–Co101, Ru78–N105, Ru79–Co101, Ru82–N105, Ru83–C106, Ru83–N108, Ru94–C134, Ru94–H148 and 3 more formed, and Co101–N105 and Co101–N135 parted"}, {"state": "the path's end", "is": "a minimum", "energy_eV": -4.46, "lengths_Å": {"C137–H152": 2.38, "H152–Ru97": 1.88, "C137–Ru97": 2.15}, "bonded_neighbours_Å": {"Ru97": "H152 1.88, C137 2.15, 9 Ru at 2.63 to 2.79", "C137": "H150 1.09, H151 1.09, C136 1.51, Ru97 2.15", "H152": "Ru76 1.80, Ru77 1.85, Ru97 1.88"}, "bader_charges_e": {"Ru97": 0.18, "C137": -0.15, "H152": -0.26, "sum over the atoms from the gas": -1.22}, "moments_muB": {"cell": 2.63, "Ru97": 0.01, "C137": 0.0, "H152": 0.0}, "work_function_eV": 3.24, "dipole_e_Å": 1.66, "other_bonds_since_the_reactants": "Ru76–H152, Ru77–H152, Ru78–Co101, Ru78–N105, Ru79–Co101, Ru82–N105, Ru83–C106, Ru83–N108 and 5 more formed, and Co101–N105 and Co101–N135 parted"}, {"state": "the settled product", "bonded_neighbours_Å": {"Ru97": "H151 1.89, H152 1.92, C137 2.39, 9 Ru at 2.60 to 2.77", "C137": "H150 1.10, H151 1.15, C136 1.52, Ru93 2.13, Ru97 2.39", "H152": "Ru76 1.86, Ru77 1.87, Ru97 1.92"}, "bader_charges_e": {"Ru97": 0.13, "C137": -0.26, "H152": -0.29}, "moments_muB": {"cell": 2.62, "Ru97": 0.0, "C137": 0.0, "H152": 0.0}, "work_function_eV": 3.13, "dipole_e_Å": 1.76}], "vibrations_at_its_top": {"method": "r²SCAN+rVV10, harmonic, with imaginary wavenumbers written as negative", "moving_atoms": "C16H34CoN4", "zero_point_energy_less_the_reactants_eV": -0.27, "wavenumbers_per_cm": [3164, 3119, 3109, 3107, 3103, 3102, 3095, 3092, 3089, 3087, 3083, 3077, 3074, 3072, 3062, 3061, 3055, 3036, 3026, 3025, 3018, 3013, 3007, 3004, 2980, 2979, 2978, 2958, 2883, 2868, 2719, 2591, 2248, 1766, 1564, 1500, 1490, 1490, 1486, 1483, 1480, 1478, 1474, 1472, 1468, 1461, 1450, 1448, 1444, 1436, 1422, 1419, 1410, 1392, 1389, 1382, 1380, 1375, 1369, 1364, 1362, 1359, 1346, 1341, 1329, 1320, 1311, 1306, 1295, 1286, 1274, 1266, 1230, 1208, 1195, 1173, 1168, 1162, 1140, 1138, 1129, 1127, 1122, 1113, 1102, 1102, 1050, 1028, 1007, 996, 992, 969, 967, 957, 956, 952, 935, 921, 912, 904, 902, 889, 865, 856, 824, 817, 809, 771, 722, 658, 622, 609, 580, 574, 550, 512, 505, 500, 472, 459, 449, 438, 435, 421, 411, 381, 371, 367, 355, 336, 327, 316, 299, 294, 280, 275, 272, 267, 250, 246, 246, 232, 224, 212, 209, 197, 194, 189, 187, 174, 163, 154, 143, 141, 136, 125, 118, 110, 98, 91, 85, 80, 74, 55, -1006]}, "positions_Å": {"the saddle": "Ru78 0.08 12.54 12.33; Ru79 -2.74 12.43 12.28; Ru82 1.35 14.76 12.30; Ru83 -1.41 14.77 12.55; Ru94 -0.02 7.73 12.33; Ru97 4.05 10.12 12.37; Ru98 1.35 10.12 12.33; Ru99 -1.38 10.11 12.42; Co101 -1.36 12.06 14.34; C102 1.03 12.72 16.29; C103 1.70 13.37 15.09; C104 2.71 14.41 15.55; N105 0.71 13.82 14.07; C106 -0.37 14.67 14.44; C107 -0.05 15.92 15.23; N108 -1.60 14.02 14.61; C109 -2.59 14.61 15.54; C110 -2.34 14.08 16.96; C111 -4.02 14.31 15.13; H112 0.44 13.45 16.85; H113 1.80 12.34 16.97; H114 0.40 11.88 16.00; H115 2.26 12.57 14.56; H116 3.57 13.91 15.99; H117 3.07 15.02 14.70; H118 2.30 15.09 16.30; H119 0.06 15.71 16.30; H120 0.89 16.34 14.86; H121 -0.82 16.69 15.10; H122 -2.47 15.69 15.54; H123 -3.07 14.50 17.65; H124 -2.44 12.99 16.98; H125 -1.35 14.34 17.32; H126 -4.17 13.27 14.84; H127 -4.71 14.55 15.94; H128 -4.35 15.00 14.31; C129 -3.45 10.22 15.41; C130 -2.11 9.53 15.53; C131 -1.61 9.67 16.97; N132 -1.09 10.12 14.61; C133 0.12 9.40 14.56; C134 0.06 7.92 14.85; N135 1.31 10.04 14.45; C136 2.51 9.37 14.96; C137 3.77 10.15 14.63; C138 2.44 9.15 16.47; H139 -3.98 9.96 14.48; H140 -4.10 9.89 16.23; H141 -3.37 11.31 15.47; H142 -2.27 8.47 15.27; H143 -0.60 9.30 17.10; H144 -1.61 10.73 17.25; H145 -2.27 9.13 17.65; H146 1.04 7.45 14.87; H147 -0.46 7.66 15.77; H148 -0.62 7.34 14.12; H149 2.64 8.36 14.47; H150 4.66 9.56 14.84; H151 3.82 11.03 15.28; H152 3.86 11.26 13.61; H153 2.34 10.11 16.98; H154 1.60 8.52 16.77; H155 3.36 8.67 16.82", "the settled product": "Ru76 5.42 12.48 12.32; Ru77 2.73 12.47 12.29; Ru78 0.08 12.54 12.36; Ru79 -2.74 12.45 12.26; Ru82 1.36 14.76 12.29; Ru83 -1.43 14.77 12.55; Ru93 2.73 7.80 12.33; Ru97 4.05 10.08 12.35; Ru98 1.28 10.10 12.39; Ru99 -1.39 10.11 12.40; Ru100 -4.08 10.11 12.31; Co101 -1.41 12.11 14.33; C102 0.92 12.84 16.35; C103 1.65 13.40 15.13; C104 2.70 14.42 15.57; N105 0.70 13.85 14.07; C106 -0.39 14.72 14.43; C107 -0.04 16.00 15.15; N108 -1.60 14.06 14.67; C109 -2.60 14.72 15.55; C110 -2.20 14.63 17.02; C111 -3.98 14.11 15.40; H112 0.30 13.60 16.82; H113 1.65 12.49 17.09; H114 0.28 11.99 16.08; H115 2.19 12.57 14.65; H116 3.53 13.90 16.04; H117 3.10 14.96 14.70; H118 2.31 15.15 16.27; H119 0.29 15.82 16.18; H120 0.79 16.50 14.64; H121 -0.88 16.69 15.18; H122 -2.67 15.77 15.24; H123 -2.99 15.07 17.63; H124 -2.08 13.59 17.32; H125 -1.28 15.16 17.24; H126 -4.00 13.07 15.75; H127 -4.71 14.68 15.97; H128 -4.34 14.08 14.36; C129 -3.83 10.25 14.92; C130 -2.52 9.80 15.52; C131 -2.39 10.43 16.91; N132 -1.32 10.13 14.69; C133 -0.17 9.44 15.07; C134 -0.24 8.37 16.15; N135 0.99 9.63 14.47; C136 2.17 9.02 15.12; C137 3.31 8.71 14.16; C138 2.67 9.90 16.26; H139 -4.17 9.50 14.15; H140 -4.63 10.20 15.66; H141 -3.81 11.28 14.54; H142 -2.60 8.71 15.60; H143 -3.16 10.04 17.59; H144 -1.41 10.27 17.36; H145 -2.54 11.51 16.83; H146 0.48 8.55 16.94; H147 -1.21 8.26 16.61; H148 0.01 7.42 15.68; H149 1.90 8.04 15.51; H150 3.98 7.99 14.65; H151 4.00 9.64 14.19; H152 4.07 11.72 13.35; H153 3.02 10.86 15.86; H154 1.89 10.11 17.00; H155 3.51 9.42 16.77"}}, {"sort": "scission of its Co–iPr-amd bond", "equation": "Co(iPr-amd)₂ → Co(iPr-amd)* + iPr-amd*", "reacting_bonds": {"where_the_path's_search_began": "over one Ru atom", "bonds_to_break": ["Co101–N105", "Co101–N108"], "pairs_that_the_search_drew_together": ["Co101–Ru76", "N108–Ru76"]}, "outcome": "One saddle was found on the path. The product has a lower form, which a learned potential found and DFT relaxed, and the way to it wasn't calculated. The reaction energy is that form's.", "doubts": ["Some of these results are doubtful; see the notes after them."], "values": [{"quantity": "barrier, from the bound molecule to the highest saddle", "eV": {"r²SCAN+rVV10": 0.5, "optB88-vdW": 0.18, "rev-vdW-DF2": 0.4, "RPBE": -0.51}, "agreement": "The slab's 3 methods with dispersion span 0.32 eV, or 64% of r²SCAN+rVV10's value. RPBE, without dispersion, has the opposite sign to r²SCAN+rVV10."}, {"quantity": "energy of the highest saddle, from the reactants apart", "eV": {"r²SCAN+rVV10": -3.84, "optB88-vdW": -3.61, "rev-vdW-DF2": -3.57, "RPBE": 1.01}, "agreement": "The slab's 3 methods with dispersion agree on the sign, and span 0.27 eV, or 7% of r²SCAN+rVV10's value. RPBE, without dispersion, has the opposite sign to r²SCAN+rVV10."}, {"quantity": "reaction energy with all the products on the surface, from the reactants apart", "eV": {"r²SCAN+rVV10": -4.24, "optB88-vdW": -4.19, "rev-vdW-DF2": -4.11, "RPBE": -0.21}, "agreement": "The slab's 3 methods with dispersion agree on the sign, and span 0.13 eV, or 3% of r²SCAN+rVV10's value. RPBE, without dispersion, has the same sign as r²SCAN+rVV10."}], "states": [{"state": "the saddle", "is": "a saddle", "energy_eV": -3.84, "lengths_Å": {"Co101–N105": 2.8, "Co101–N108": 3.88, "Co101–Ru76": 2.5, "N108–Ru76": 3.45}, "imaginary_wavenumber_per_cm": 32, "bonded_neighbours_Å": {"Ru76": "Co101 2.50, 9 Ru at 2.55 to 2.75", "Co101": "N132 1.99, N135 2.20, Ru80 2.40, Ru76 2.50, Ru85 2.72", "N105": "C106 1.35, C103 1.49, Ru96 2.15", "N108": "C106 1.33, C109 1.48, Ru97 2.10"}, "bader_charges_e": {"Ru76": -0.09, "Co101": 0.64, "N105": -1.19, "N108": -1.2, "sum over the atoms from the gas": -0.39}, "moments_muB": {"cell": 2.71, "Ru76": -0.03, "Co101": 2.02, "N105": 0.01, "N108": 0.01}, "work_function_eV": 3.18, "dipole_e_Å": 1.72, "other_bonds_since_the_reactants": "Ru80–Co101, Ru81–H143, Ru85–Co101, Ru85–N132, Ru96–N105 and Ru97–N108 formed"}, {"state": "the settled product", "bonded_neighbours_Å": {"Ru76": "Co101 2.52, 9 Ru at 2.58 to 2.76", "Co101": "N132 1.96, N135 2.03, Ru85 2.45, Ru80 2.51, Ru76 2.52", "N105": "C106 1.38, C103 1.49, Ru92 2.24, Ru96 2.29", "N108": "C106 1.31, C109 1.47, Ru97 2.08"}, "bader_charges_e": {"Ru76": -0.08, "Co101": 0.63, "N105": -1.13, "N108": -1.23}, "moments_muB": {"cell": 2.62, "Ru76": 0.12, "Co101": 1.98, "N105": 0.0, "N108": 0.0}, "work_function_eV": 3.48, "dipole_e_Å": 1.47}], "notes_on_the_results": {"doubts": ["At the path's start Co101–N108 parted already. No saddle was located for that, and one may lie higher.", "In the saddle the molecule comes within 2.9 Å of its periodic image, so the values are those of a crowded layer."]}}], "rates": {"about": "Rates are by transition-state theory, from each named method's energies on r²SCAN+rVV10's structures, with a value for each temperature. The spread is the range of the methods' logarithms. rev-vdW-DF2 and optB88-vdW are close kin, so their agreement shows little. Gases are ideal, with their translation, rigid rotation, symmetry number and spin. Calculated vibrations are r²SCAN+rVV10's harmonic ones, of the whole molecule and of the surface's light atoms that it engages. A small imaginary one counts as real, and any under 50 cm⁻¹ is raised to that. Estimated vibrations come from a rule of ours, which turns a gas's rigid motions into soft vibrations and is fitted to calculated ones, so their prefactors are only typical ones. On 919 calculated states, most of them outside that fit, it misses the free energy's thermal part by 12% on average (about 13-fold in a rate at 280 °C), and by far more with bulky ligands, so it's shifted to match a like calculated state where there is one. Every site is taken to cover 0.2 nm², to match the calculated one, to ignore its neighbours and to trap each molecule that strikes it while it's empty. Desorption follows from that by detailed balance. “At once” marks a constant over kT/h, about 10¹³ s⁻¹, where this theory fails and no spread is given. A reaction's rate is how fast an unreacted site is converted for good, if that were its only reaction. A product can fall back until its by-product leaves, or until a further step uses it up, which is assumed to take a second. Only the time that a site spends unreacted is counted, so a rate can exceed that step's. An H atom that splits off an arriving molecule on a metal is assumed not to return. The rate includes the wait for a molecule, so it can't exceed the collisions, and methods that all reach that limit may still differ on the barrier. Tunnelling, other conformers and a weakly bound molecule's free gliding are left out, so the spread isn't the whole error. These are single steps on an ideal face, and not rates of growth.", "celsius": [150, 250, 350, 450], "gas_pressure_Pa": 10, "log10_collisions_with_a_site_per_second": [4.1, 4.1, 4.1, 4.0], "the_whole_molecule": {"vibrations": "calculated", "entropy_of_adsorption_J_per_mol_K_at_250_C_and_1_bar": -350, "desorption": {"log10_prefactor_per_second_at_250_C": 26.1, "arrhenius_activation_energy_eV_at_250_C": {"r²SCAN+rVV10": 4.47, "rev-vdW-DF2": 4.1, "optB88-vdW": 3.92}, "log10_rate_constant_per_second": {"r²SCAN+rVV10": [-27.1, -16.9, -10.0, -5.1], "rev-vdW-DF2": [-22.7, -13.3, -7.0, -2.5], "optB88-vdW": [-20.6, -11.6, -5.6, -1.3], "spread": [6.5, 5.3, 4.4, 3.8]}}, "log10_share_of_sites_taken_if_it_did_not_react": {"r²SCAN+rVV10": [0.0, 0.0, 0.0, 0.0], "rev-vdW-DF2": [0.0, 0.0, 0.0, 0.0], "optB88-vdW": [0.0, 0.0, 0.0, 0.0], "spread": [0.0, 0.0, 0.0, 0.0]}}, "reactions": [{"equation": "Co(iPr-amd)₂ → C₁₆H₃₃CoN₄* + H*, by C–H scission", "note": "By r²SCAN+rVV10 at 150 °C its H could return within a second, so its rate holds only if that H is carried off.", "vibrations": "calculated", "over_its_transition_state_from_the_bound_molecule": {"log10_prefactor_per_second_at_250_C": 13.0, "arrhenius_activation_energy_eV_at_250_C": {"r²SCAN+rVV10": 0.33, "rev-vdW-DF2": 0.32, "optB88-vdW": 0.42}, "log10_rate_constant_per_second": {"r²SCAN+rVV10": [9.1, 9.9, 10.4, 10.8], "rev-vdW-DF2": [9.2, 9.9, 10.4, 10.8], "optB88-vdW": [8.0, 9.0, 9.6, 10.1], "spread": [1.2, 0.9, 0.8, 0.7]}}, "log10_reverse_rate_constant_per_second": {"r²SCAN+rVV10": [5.5, 7.0, 8.1, 8.8], "rev-vdW-DF2": [5.3, 6.8, 7.9, 8.7], "optB88-vdW": [4.7, 6.4, 7.5, 8.4], "spread": [0.8, 0.6, 0.6, 0.4]}, "log10_chance_that_a_colliding_molecule_reacts_before_it_leaves": {"r²SCAN+rVV10": [0.0, 0.0, 0.0, 0.0], "rev-vdW-DF2": [0.0, 0.0, 0.0, 0.0], "optB88-vdW": [0.0, 0.0, 0.0, 0.0], "spread": [0.0, 0.0, 0.0, 0.0]}, "log10_rate_per_site_per_second_if_it_were_the_only_reaction": {"r²SCAN+rVV10": [4.1, 4.1, 4.1, 4.0], "rev-vdW-DF2": [4.1, 4.1, 4.1, 4.0], "optB88-vdW": [4.1, 4.1, 4.1, 4.0], "spread": [0.0, 0.0, 0.0, 0.0]}}, {"equation": "Co(iPr-amd)₂ → Co(iPr-amd)* + iPr-amd*", "note": "By r²SCAN+rVV10 at 150 °C its product mostly falls back, so its rate rests on the assumed further step, and would be higher if that is quicker, as when its parts move apart on the metal or one of them desorbs.", "vibrations": "calculated and estimated", "over_its_transition_state_from_the_bound_molecule": {"log10_prefactor_per_second_at_250_C": 15.3, "log10_rate_constant_per_second": {"r²SCAN+rVV10": [8.1, 9.5, 10.4, 11.1], "rev-vdW-DF2": [9.4, 10.5, 11.3, 11.8], "optB88-vdW": [12.0, 12.6, 13.1, "at once"], "spread": [3.9, 3.1, 2.7, null]}}, "log10_rate_per_site_per_second_if_it_were_the_only_reaction": {"r²SCAN+rVV10": [-1.4, -1.2, -1.1, -1.0], "rev-vdW-DF2": [1.4, 1.1, 0.8, 0.6], "optB88-vdW": [4.0, 3.4, 2.9, 2.4], "spread": [5.4, 4.6, 4.0, 3.4]}}]}, "notes_on_the_results": {"doubts": ["The bound molecule has a bond far longer than in the gas (Co–N, by 66%), so it's only loosely called whole. Its binding, and the barriers that count from it, are those of a molecule that has already opened or partly come apart."]}, "run_times": ["placing of the adsorbate's starts, by geometry alone: 14 s on 4 vCPUs (Intel Xeon).", "relaxations with a learned potential, and not DFT, 2 runs (155 atoms): 5 to 52 s each on one shared H100.", "anneals by molecular dynamics, and relaxations with a learned potential, and not DFT, 3 runs (155 atoms): 46 to 67 s each on one shared H100.", "search for poses with the learned potential PET-MAD-S 1.6.0 and D3 (155 atoms): 3,250 s on 16 vCPUs (AMD EPYC).", "r²SCAN+rVV10 relaxation in our DFT code, with the learned potential PET-MAD choosing the steps (100 atoms): 171 s on 32 vCPUs (AMD EPYC).", "r²SCAN+rVV10 single point in our DFT code, with a search for lower electronic states (100 atoms): 1,281 s on 32 vCPUs (AMD EPYC).", "r²SCAN+rVV10 relaxation of a molecule in our DFT code, with the learned potential PET-MAD choosing the steps, 2 runs (55 atoms): 694 to 946 s each on 16 vCPUs (AMD EPYC, Intel Xeon).", "r²SCAN+rVV10 single point of a molecule in our DFT code, with a search for lower electronic states (55 atoms): 160 s on 16 vCPUs (Intel Xeon).", "r²SCAN+rVV10 relaxation in our DFT code, with the learned potential PET-MAD choosing the steps, 9 runs (155 atoms): 1,200 to 7,063 s each on 60 vCPUs (AMD EPYC, Intel Xeon).", "r²SCAN+rVV10 single point in our DFT code, with a search for lower electronic states, 9 runs (155 atoms): 827 to 2,039 s each on 60 vCPUs (AMD EPYC, Intel Xeon).", "search for the step's paths with the learned potential PET-MAD and D3(BJ), 2 runs (155 atoms): 4,738 to 20,544 s each on 16 vCPUs (AMD EPYC, Intel Xeon).", "r²SCAN+rVV10 search for saddles and their ends in our DFT code, with the learned potential PET-MAD choosing the steps, 2 runs (155 atoms): 12,453 to 22,826 s each on 60 vCPUs (Intel Xeon).", "rev-vdW-DF2 single point in our DFT code, with a search for lower electronic states, 2 runs (155 atoms): 497 to 585 s each on 60 vCPUs (AMD EPYC).", "optB88-vdW single point in our DFT code, with a search for lower electronic states, 2 runs (155 atoms): 360 to 404 s each on 60 vCPUs (AMD EPYC, Intel Xeon).", "RPBE single point in our DFT code, with a search for lower electronic states, 2 runs (155 atoms): 385 to 473 s each on 60 vCPUs (AMD EPYC).", "rev-vdW-DF2 single point of a molecule in our DFT code, with a search for lower electronic states (55 atoms): 55 s on 16 vCPUs (AMD EPYC).", "optB88-vdW single point of a molecule in our DFT code, with a search for lower electronic states (55 atoms): 94 s on 16 vCPUs (Intel Xeon).", "RPBE single point of a molecule in our DFT code, with a search for lower electronic states (55 atoms): 39 s on 16 vCPUs (AMD EPYC).", "rev-vdW-DF2 single point in our DFT code, with a search for lower electronic states (100 atoms): 1,485 s on 32 vCPUs (Intel Xeon).", "optB88-vdW single point in our DFT code, with a search for lower electronic states (100 atoms): 822 s on 32 vCPUs (Intel Xeon).", "RPBE single point in our DFT code, with a search for lower electronic states (100 atoms): 360 s on 32 vCPUs (AMD EPYC).", "rev-vdW-DF2 single points on 3 structures in our DFT code, with a search for lower electronic states, 2 runs (155 atoms): 1,798 to 2,052 s each on 60 vCPUs (AMD EPYC).", "optB88-vdW single points on 3 structures in our DFT code, with a search for lower electronic states, 2 runs (155 atoms): 1,557 to 2,922 s each on 60 vCPUs (Intel Xeon).", "RPBE single points on 3 structures in our DFT code, with a search for lower electronic states, 2 runs (155 atoms): 1,565 to 2,828 s each on 60 vCPUs (AMD EPYC).", "r²SCAN+rVV10 force constants by finite differences in our DFT code, 16 runs (155 atoms): 5,875 to 23,138 s each on 60 vCPUs (AMD EPYC, Intel Xeon).", "r²SCAN+rVV10 force constants by finite differences in our DFT code, 2 runs (55 atoms): 4,549 to 12,852 s each on 16 vCPUs (Intel Xeon)."]}